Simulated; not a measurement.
{"formula": "Sr2PtSn6", "space_group": "P-3m1", "property": "Bader charges", "method": {"name": "r²SCAN, with Bader's analysis of the density", "program": "our DFT code", "known_error": "In our tests on over 100 crystals, our DFT code's and VASP's mean charges of an element differed by 0.01 e in the median, and by about 0.3 e at most, in perchlorates, where our DFT code's match a calculation with all the electrons."}, "notes": ["A Bader charge is not an oxidation state: in a salt it's usually smaller, and in an alloy it also counts how the atoms share the space.", "Our own script averages the atoms' charges, and gives any maximum of the density on a bond between two like atoms of a non-metal or metalloid to those atoms.", "Electrons between the atoms, as in an electride, count as an atom's unless the density has a maximum there.", "The values leave out spin–orbit coupling.", "The remaining notes are on the crystal's structure and ground state.", "r²SCAN puts grey tin, the reference for Sn, about 0.1 eV per atom too far below white tin, the metal (against the real difference in Mehl et al., arXiv:2010.07168). So a metal's formation energy can be about 0.1 eV too high for each Sn atom, as our fit to measured intermetallics also finds, with a wide scatter. That changes its energy above the hull only where elemental Sn is a competing phase."], "values": {"mean_charges_e": {"Sr": 1.35, "Pt": -1.18, "Sn": -0.25}, "mean_basin_volumes_Å3": {"Sr": 20.1, "Pt": 26.1, "Sn": 29.2}}, "structure": {"cell": {"a": 6.797, "c": 6.039}, "sites": [["Sr", "2d", "1/3", "2/3", 0.1676], ["Pt", "1a", 0, 0, 0], ["Sn", "6i", 0.1725, 0.8275, 0.6907]], "relaxed_in": "r²SCAN", "starting_structure": "a calculated one from the Alexandria database"}, "ground_state": {"method": "r²SCAN", "program": "our DFT code", "energy_above_hull_meV_per_atom": 60, "magnetic_order": "none"}, "run_times": {"this_property": ["Our DFT code, r²SCAN single point with Bader charges (9 atoms, 486 k-points): 25 s on 4 vCPUs (AMD EPYC)."]}}